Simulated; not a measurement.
{"material": "amorphous SiO₂/largely crystalline HfO₂ with an oxide layer of 50% Li and 50% Ta", "family": "dipole layers between amorphous silica and largely crystalline hafnia", "design": {"dopant": "Li", "codopant": "Ta", "share": 50}, "added_cations_1e14_per_cm2": {"Li": 3.63, "Ta": 3.63}, "method": "Learned potentials made this structure. NEP89 quenched the two films, and PET-MAD relaxed them, and then, with every mass set to 25 u, melted the middle of the stack at 5000 K, held it at 3200 K for 4.5 ps, cooled it to 1400 K in 9 ps and then to 100 K, and relaxed it. r²SCAN at 500 eV (PAW, Γ point, dipole correction) then relaxed it for up to 12 steps, towards 0.12 eV/Å. Atoms tagged 0 stayed where the potentials put them, and those tagged 2 moved as one body. The undoped stacks' and crystalline oxides' values were calculated beforehand in the DFT code, with the same PAW files. A threshold shift is the vacuum step of a blank, which is the same stack with a layer of HfO₂, less this stack's.", "check_against_measurements": "This method missed its check: for six elements, differences between mean shifts were 0.32 V off, where 0.25 was allowed and predicting no change gives 0.44. That supports a large change's direction, and not its size. The other quantities are unchecked. No measured shift was compared for Li.", "limits": "There is no silicon channel, gate metal or fixed charge, and the layer was put at the interface by hand. The potentials have no explicit long-range electrostatics. PET-MAD's energies favour large dipoles more than r²SCAN's do, so it probably exaggerates differences between layers. The slab's free faces can set its gap. The melt's height is fixed by an assumed volume for each oxide, which the added thickness mostly repeats.", "note": "This is one small glass. Its step scatters from glass to glass by 0.6 to 1.2 V, depending on the layer, so only the mean of many is a prediction. A state's shares are as the DFT code divides it among the atoms, and another division would give other shares.", "zero_of_the_shifts": "The blank only adds HfO₂ to HfO₂, which should shift nothing, yet its vacuum step lies 0.26 ± 0.05 V from that of the stack with no layer, for an unknown cause. So the zero of these shifts is unsure by about that much, and those from the blank were mostly more negative than the measured ones.", "threshold_shift_of_all_cells_V": {"mean": -0.584, "standard_error": 0.069, "cells": 128, "mean_from_the_stack_with_no_layer": -0.319}, "r2SCAN": {"vacuum_step_hafnia_less_silica_eV": -2.132, "slab_gap_eV": 2.99, "highest_filled_state_shares": {"Si": 0.05, "O": 0.93, "Hf": 0.0, "Ta": 0.0, "Li": 0.02}, "lowest_empty_state_shares": {"Si": 0.0, "O": 0.35, "Hf": 0.22, "Ta": 0.43, "Li": 0.0}, "threshold_shift_V": 0.111, "largest_force_left_eV_per_angstrom": 0.082, "dopants": {"Li": {"effective_coordination_number": 2.91, "oxygen_bond_angstrom": 1.911, "share_of_its_oxygens_on_Si": 0.64, "share_of_its_oxygens_on_Hf": 0.5}, "Ta": {"effective_coordination_number": 4.72, "oxygen_bond_angstrom": 1.933, "share_of_its_oxygens_on_Si": 0.25, "share_of_its_oxygens_on_Hf": 0.7}}, "Si_O_Si_bridges": 42, "oxygens_on_one_Si": 12, "O_O_bonds": 0}, "structure_from_the_learned_potentials": {"cell_angstrom": [10.5, 10.5, 29.0], "elements": "Si O O Si O O Si O O O O O O O O O O O Si Si O Si O O O O Si Si O O Si O O Si Si O Si O Si Si O O O O Si Si O O O O O O O Si Si O O O Si Si Si O O Si O O O Si O O O Si O Hf Hf O Hf O O O Hf O O Hf O O O O O O Hf Hf Hf O O O O Hf O Hf Hf O O Hf Hf O O Hf O Hf Hf O Hf O Hf O Hf O O O O O Hf O O Hf O O O Hf O O O O O O O O O O O Hf O Hf Ta O O Ta O O O O O Ta Ta Li Li O O Li O O O Li", "tags": "11011001011100100110111101100100010001010000011110010010001101101000101011122212211221222112121122221112122112222112111122112212112121122122111211111111111111111111", "positions_angstrom": [[4.947, 0.614, 13.33], [3.515, 6.834, 9.886], [6.627, 9.704, 5.615], [10.173, 0.932, 11.344], [8.08, 6.464, 12.333], [6.718, 4.893, 7.808], [4.509, 2.993, 8.522], [5.886, 2.926, 9.378], [7.6, 8.615, 7.906], [0.952, 0.876, 12.341], [5.573, 5.763, 11.873], [7.425, 9.607, 10.42], [5.556, 5.339, 5.471], [1.045, 4.351, 6.132], [3.894, 9.566, 9.995], [8.348, 3.036, 8.472], [1.243, 9.675, 5.746], [7.544, 4.625, 10.446], [1.843, 4.464, 14.227], [0.204, 8.68, 6.522], [3.542, 8.034, 12.123], [7.502, 10.135, 11.955], [3.648, 1.295, 12.627], [1.496, 8.366, 10.45], [4.457, 6.346, 7.591], [8.691, 0.772, 12.044], [3.104, 8.236, 10.587], [7.862, 9.688, 6.691], [9.864, 2.401, 6.435], [0.552, 4.833, 10.563], [4.021, 10.445, 8.631], [7.293, 3.114, 6.023], [2.915, 6.08, 5.498], [0.822, 3.373, 10.104], [3.371, 5.82, 8.654], [4.822, 3.277, 6.942], [7.117, 3.914, 9.052], [9.336, 7.902, 9.917], [1.555, 5.878, 6.388], [7.022, 6.006, 11.194], [3.652, 4.265, 9.071], [3.831, 10.454, 5.511], [1.917, 5.953, 7.969], [3.85, 1.557, 8.721], [6.113, 4.17, 6.47], [2.194, 1.956, 12.318], [6.868, 7.091, 9.991], [0.407, 5.179, 13.95], [6.071, 0.34, 12.198], [1.891, 1.73, 6.364], [5.171, 9.845, 7.65], [2.132, 2.645, 10.852], [8.015, 0.734, 7.18], [0.844, 2.901, 6.868], [9.448, 4.463, 14.38], [9.223, 9.119, 6.013], [2.683, 10.059, 7.796], [0.941, 3.118, 8.482], [0.154, 8.831, 9.706], [7.804, 8.319, 9.505], [2.395, 0.167, 6.309], [3.059, 5.41, 13.764], [7.798, 9.004, 13.079], [8.362, 2.306, 7.001], [10.296, 10.309, 10.219], [4.749, 7.971, 5.592], [0.517, 7.113, 6.13], [4.431, 6.442, 5.977], [10.107, 9.286, 17.813], [0.293, 8.938, 8.129], [10.064, 2.386, 10.644], [5.069, 9.499, 6.05], [2.413, 7.603, 19.458], [6.303, 2.132, 19.386], [3.089, 4.015, 17.328], [3.676, 9.194, 21.709], [4.793, 7.445, 21.998], [6.158, 0.442, 23.47], [10.294, 7.456, 19.74], [3.674, 5.699, 21.71], [4.791, 0.444, 21.996], [10.084, 5.697, 17.714], [9.617, 2.145, 17.977], [7.457, 9.188, 23.099], [3.676, 2.196, 21.708], [1.701, 9.81, 14.784], [8.926, 5.691, 21.71], [6.202, 2.188, 21.512], [8.601, 0.438, 23.521], [1.861, 4.078, 15.799], [9.006, 7.487, 17.584], [2.208, 9.192, 23.103], [0.942, 5.692, 19.3], [3.352, 3.946, 23.522], [4.677, 9.129, 18.068], [6.845, 1.088, 17.558], [8.601, 3.937, 23.52], [4.791, 3.947, 21.996], [8.606, 7.44, 23.527], [7.453, 2.188, 23.096], [8.721, 0.272, 18.325], [2.018, 2.098, 17.613], [2.198, 3.925, 19.3], [2.206, 2.195, 23.098], [4.418, 6.646, 13.166], [0.91, 3.945, 23.472], [8.928, 9.188, 21.709], [1.051, 9.226, 19.285], [5.975, 7.137, 14.354], [10.045, 7.44, 22.001], [10.041, 3.94, 21.997], [0.957, 9.183, 21.519], [7.456, 5.689, 23.099], [2.125, 0.54, 19.657], [6.12, 9.301, 19.448], [3.357, 7.447, 23.529], [0.787, 2.24, 19.278], [7.462, 3.744, 19.17], [2.305, 9.434, 17.553], [4.888, 0.496, 19.855], [6.204, 9.186, 21.515], [6.164, 7.44, 23.472], [3.514, 0.504, 18.207], [5.046, 3.868, 19.98], [6.16, 3.943, 23.47], [2.205, 5.695, 23.102], [7.488, 0.476, 19.88], [0.952, 2.188, 21.514], [10.245, 4.007, 19.815], [8.728, 4.074, 17.51], [6.204, 5.69, 21.514], [5.301, 7.382, 19.793], [0.954, 5.689, 21.516], [7.078, 3.44, 16.472], [8.501, 5.717, 14.846], [3.352, 0.446, 23.52], [8.925, 2.187, 21.706], [4.025, 0.671, 16.24], [0.914, 7.439, 23.477], [0.91, 0.444, 23.471], [10.167, 0.401, 19.829], [6.17, 5.475, 19.341], [7.595, 6.043, 18.037], [10.042, 0.439, 21.997], [5.665, 2.249, 16.183], [9.666, 3.588, 15.739], [5.74, 1.571, 14.411], [3.649, 7.325, 17.977], [4.492, 9.741, 14.082], [3.583, 7.646, 16.072], [2.242, 5.936, 17.684], [8.477, 8.078, 15.759], [7.702, 8.837, 18.407], [7.778, 7.358, 14.132], [3.23, 9.515, 15.539], [3.527, 2.835, 19.9], [9.927, 5.2, 11.918], [1.89, 3.02, 13.493], [8.947, 3.786, 13.064], [8.374, 2.86, 11.721], [4.635, 2.363, 18.084], [4.463, 3.609, 15.891], [4.663, 5.658, 17.965], [0.746, 2.493, 16.053]]}, "structure_after_r2SCAN": {"cell_angstrom": [10.5, 10.5, 29.0], "elements": "Si O O Si O O Si O O O O O O O O O O O Si Si O Si O O O O Si Si O O Si O O Si Si O Si O Si Si O O O O Si Si O O O O O O O Si Si O O O Si Si Si O O Si O O O Si O O O Si O Hf Hf O Hf O O O Hf O O Hf O O O O O O Hf Hf Hf O O O O Hf O Hf Hf O O Hf Hf O O Hf O Hf Hf O Hf O Hf O Hf O O O O O Hf O O Hf O O O Hf O O O O O O O O O O O Hf O Hf Ta O O Ta O O O O O Ta Ta Li Li O O Li O O O Li", "tags": "11011001011100100110111101100100010001010000011110010010001101101000101011122212211221222112121122221112122112222112111122112212112121122122111211111111111111111111", "positions_angstrom": [[4.862, 0.892, 13.206], [3.482, 6.844, 9.896], [6.627, 9.704, 5.615], [10.102, 1.021, 11.279], [8.023, 6.545, 12.331], [6.718, 4.893, 7.808], [4.509, 2.993, 8.522], [5.887, 2.929, 9.386], [7.6, 8.615, 7.906], [0.854, 1.027, 12.297], [5.53, 5.779, 11.843], [7.308, 9.687, 10.344], [5.556, 5.339, 5.471], [1.045, 4.351, 6.132], [3.898, 9.577, 9.989], [8.348, 3.036, 8.472], [1.243, 9.675, 5.746], [7.526, 4.661, 10.434], [1.585, 4.709, 14.01], [0.204, 8.68, 6.522], [3.586, 8.136, 12.102], [7.374, 10.262, 11.858], [3.531, 1.52, 12.53], [1.482, 8.422, 10.463], [4.457, 6.346, 7.591], [8.622, 0.82, 11.962], [3.091, 8.268, 10.567], [7.862, 9.688, 6.691], [9.864, 2.401, 6.435], [0.339, 4.97, 10.396], [4.021, 10.445, 8.631], [7.293, 3.114, 6.023], [2.915, 6.08, 5.498], [0.694, 3.5, 10.053], [3.371, 5.82, 8.654], [4.822, 3.277, 6.942], [7.117, 3.914, 9.052], [9.301, 8.017, 9.979], [1.555, 5.878, 6.388], [6.985, 6.031, 11.182], [3.652, 4.265, 9.071], [3.831, 10.454, 5.511], [1.917, 5.953, 7.969], [3.85, 1.557, 8.721], [6.113, 4.17, 6.47], [2.053, 2.14, 12.313], [6.856, 7.127, 9.992], [0.117, 5.295, 13.612], [5.99, 0.56, 12.094], [1.891, 1.73, 6.364], [5.171, 9.845, 7.65], [1.999, 2.898, 10.895], [8.015, 0.734, 7.18], [0.844, 2.901, 6.868], [9.197, 4.605, 14.199], [9.223, 9.119, 6.013], [2.683, 10.059, 7.796], [0.941, 3.118, 8.482], [0.144, 8.896, 9.707], [7.77, 8.371, 9.508], [2.395, 0.167, 6.309], [2.78, 5.592, 13.426], [7.576, 9.111, 12.977], [8.362, 2.306, 7.001], [10.317, 10.402, 10.163], [4.749, 7.971, 5.592], [0.517, 7.113, 6.13], [4.431, 6.442, 5.977], [9.787, 9.901, 17.585], [0.293, 8.938, 8.129], [9.967, 2.48, 10.602], [5.069, 9.499, 6.05], [2.085, 8.201, 19.257], [5.974, 2.723, 19.141], [2.826, 4.566, 17.116], [3.336, 9.787, 21.471], [4.453, 8.038, 21.76], [5.818, 1.035, 23.232], [9.946, 8.029, 19.473], [3.334, 6.292, 21.472], [4.451, 1.037, 21.757], [9.802, 6.209, 17.5], [9.232, 2.739, 17.837], [7.117, 9.781, 22.861], [3.336, 2.789, 21.47], [1.61, 10.089, 14.494], [8.586, 6.284, 21.472], [5.862, 2.781, 21.274], [8.261, 1.031, 23.283], [1.574, 4.636, 15.619], [8.752, 8.028, 17.492], [1.868, 9.785, 22.865], [0.63, 6.231, 19.078], [3.012, 4.539, 23.284], [4.35, 9.717, 17.807], [6.476, 1.643, 17.341], [8.261, 4.53, 23.282], [4.451, 4.54, 21.758], [8.266, 8.033, 23.289], [7.113, 2.78, 22.858], [8.392, 0.861, 18.102], [1.7, 2.642, 17.394], [1.87, 4.463, 19.076], [1.866, 2.787, 22.86], [4.34, 6.672, 13.088], [0.57, 4.538, 23.234], [8.588, 9.781, 21.471], [0.741, 9.829, 19.037], [5.832, 7.231, 14.333], [9.705, 8.033, 21.763], [9.701, 4.532, 21.758], [0.617, 9.776, 21.281], [7.116, 6.282, 22.861], [1.793, 1.123, 19.444], [5.787, 9.91, 19.184], [3.017, 8.04, 23.291], [0.432, 2.824, 19.054], [7.128, 4.317, 18.797], [1.973, 10.04, 17.328], [4.543, 1.094, 19.61], [5.864, 9.779, 21.277], [5.824, 8.033, 23.234], [3.155, 1.113, 17.958], [4.735, 4.432, 19.749], [5.82, 4.536, 23.232], [1.865, 6.288, 22.864], [7.144, 1.064, 19.655], [0.612, 2.781, 21.276], [9.944, 4.584, 19.649], [8.408, 4.632, 17.073], [5.864, 6.283, 21.276], [4.932, 7.958, 19.512], [0.614, 6.281, 21.278], [6.769, 3.936, 16.123], [8.346, 5.846, 14.907], [3.012, 1.039, 23.282], [8.585, 2.78, 21.468], [3.719, 1.225, 15.989], [0.574, 8.032, 23.239], [0.57, 1.037, 23.233], [9.829, 0.973, 19.609], [5.898, 6.018, 19.104], [7.288, 6.656, 17.826], [9.702, 1.032, 21.759], [5.339, 2.753, 15.918], [9.511, 3.759, 15.555], [5.568, 1.984, 14.208], [3.403, 7.839, 17.864], [4.466, 10.066, 14.05], [3.372, 8.088, 15.966], [1.991, 6.469, 17.534], [8.364, 8.348, 15.574], [7.371, 9.426, 18.16], [7.62, 7.506, 14.059], [3.071, 9.937, 15.396], [3.198, 3.375, 19.671], [9.796, 5.421, 11.768], [1.697, 3.14, 13.558], [8.55, 3.905, 12.974], [8.274, 2.948, 11.569], [4.306, 2.958, 17.83], [4.147, 4.135, 15.611], [4.402, 6.154, 17.753], [0.677, 2.827, 15.735]]}, "run_times": ["melt and quench of 2 cells with the learned potential PET-MAD, 64 runs (164 atoms): 1,994 to 6,087 s each on 4 vCPUs (AMD EPYC, Intel Xeon).", "r²SCAN relaxation, 128 runs (164 atoms): 133 to 857 s each on 16 vCPUs (AMD EPYC, Intel Xeon).", "HSE06 single point, 4 runs (164 atoms): 592 to 781 s each on 16 vCPUs (AMD EPYC, Intel Xeon)."]}